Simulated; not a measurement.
{"formula": "Ti8Zn", "space_group": "I4/mmm", "property": "Bader charges", "method": {"name": "r²SCAN, with Bader's analysis of an all-electron density by linearised augmented plane waves (LAPW), on the structure that was relaxed by PAW", "program": "The DFT code, after a first analysis in the DFT code", "known_error": "LAPW is used since a first analysis by PAW showed a very flat density between the atoms. There a small change of the density can create, remove or multiply the electrons outside the atoms, and the DFT code warns that even a small error or strain can change an atom's charge by over 1 e. We give no figure for LAPW's own error, and these values are for one functional, one volume and one k-mesh, and for its default basis. A larger basis can still change or remove a faint maximum."}, "notes": ["Sites are numbered by element in the order of the structure's list, and are given only where an element's atoms differ by 0.05 e or more.", "A Bader charge is not an oxidation state: in a salt it's usually smaller, and in an alloy it also counts how the atoms share the space.", "Our own script averages the atoms' charges, and gives any maximum of the density on a bond between two like atoms of a non-metal or metalloid to those atoms.", "Electrons between the atoms, as in an electride, count as an atom's unless the density has a maximum there."], "caution": "The crystal's structure or ground state is in some doubt; see the notes after the results.", "values": {"mean_charges_e": {"Ti": 0.22, "Zn": -1.55}, "charges_of_unlike_sites_e": {"Ti1": 0.09, "Ti2": 0.35}, "mean_basin_volumes_Å3": {"Ti": 16.1, "Zn": 22.5}, "electrons_outside_the_atoms_per_formula_unit": 0.22}, "structure": {"cell": {"a": 8.702, "c": 4.034}, "sites": [["Ti", "8h", 0.3337, 0.3337, 0], ["Ti", "8i", 0.3355, 0, 0], ["Zn", "2a", 0, 0, 0]], "relaxed_in": "r²SCAN", "starting_structure": "a calculated one from the Alexandria database"}, "ground_state": {"method": "r²SCAN", "program": "dft", "energy_above_hull_meV_per_atom": 53, "magnetic_order": "antiferromagnetic"}, "notes_on_the_results": {"notes": ["The density has maxima away from the nuclei, whose 0.22 electrons per formula unit belong to no atom.", "Those maxima are faint: on the way to a nearby nucleus the density falls by at most 0.25%. The charges of a formula unit's atoms add up to the electrons outside the atoms, and so depend on them too.", "No other run in this record confirms LAPW's figures.", "The LAPW run was spin-polarised, and its cell of 9 atoms ended with an absolute magnetisation of 3.78 μB, for the first analysis's 3.61.", "The remaining notes are on the crystal's structure and ground state.", "DFT often gives a metal weak moments that the real one lacks, so this one's may not be real."]}, "run_times": {"this_property": ["r²SCAN single point with Bader charges (9 atoms, 576 k-points, spin-polarised): 75 s on 16 vCPUs (AMD EPYC).", "r²SCAN all-electron LAPW single point with Bader charges (9 atoms, 576 k-points, spin-polarised): 33 min on 4 vCPUs (Intel Xeon).", "Together these used 2.5 vCPU-hours."]}}